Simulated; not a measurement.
{"material": "amorphous As₃₂Ge₁₈Se₃₁S₁₉", "family": "infrared chalcogenide glasses", "design": {"base": "As", "second": "Ge", "second_percent": 18, "third": "S", "third_percent": 19, "fourth": "Se", "fourth_percent": 31}, "nominal_atomic_percent": {"As": 32.0, "Ge": 18.0, "S": 19.0, "Se": 31.0}, "method": "A learned potential (a NEP) cooled 6 melts of about 100 atoms (starting temperature 1200 K) at 0.7 K/ps, under 0.3 GPa, and another, PET-MAD, annealed them. r²SCAN+rVV10 then relaxed each glass's atoms and volume at 0 K. The melts were cooled under a load, which was chosen to bring six trial glasses near their measured densities. So fast a quench leaves more disorder than a real glass has, and the composition may really crystallise or unmix. VASP then calculated the cells in r²SCAN+rVV10 at one k-point, without spin. A cell counts as relaxed if no force is over 0.15 eV/Å. A learned potential proposes how the ions follow a strain or a field, and directions in which it slides are pinned. That can leave one cell's modulus a fifth too high. The moduli are Voigt's averages, an upper bound. Neighbours are counted within 0.4 Å of the sum of their covalent radii but not across four-membered rings, and their means are over the atoms. The mean bond length averages each kind of bond's median. The formation energy is from the elements' crystals and molecules, whose runs had their own cutoff and k-meshes, with no correction. The electrons' responses are plain r²SCAN's. The spectrum is of independent electrons on a finer mesh, with the empty bands raised by HSE06's shift. Tauc's line is fitted where α is 100,000 to 400,000 per cm. The index is at 1550 nm, from that spectrum alone. The index leaves out the defects' absorption, below the Tauc gap or under 0.25 eV in r²SCAN. A nearly gapless cell's index can be a fifth from the others'.", "check_against_measurements": {"summary": "Against measurements on chalcogenide films and glasses, this method's mean error, and its root-mean-square error in a change, were: density 3% low and 4% (32 cases, and 1 with no value); Young's modulus 14% low and 20% (32 cases); index 7% high and 11% (18 cases); dielectric constant κ 4% high and 24% (8 cases, and 2 with no value); Tauc gap 22% low and 29% (27 cases). Over amorphous materials of all sorts, they were 1% high and 2% for 50 bond lengths, and 1% high and 13% for 53 coordination numbers. Between like materials the Tauc gap did no better than predicting no change. There were too few cases to judge dielectric constant κ. No formation energy or thermal conductivity was compared.", "properties": {"density": {"bar": "met", "least_change_taken_as_resolved": "10%"}, "Young's modulus": {"bar": "missed, with an error in a change of 20%, against a bar of 13% and 44% for predicting no change", "least_change_taken_as_resolved": "22%"}, "refractive index": {"bar": "missed, with an error in a change of 11%, against a bar of 3.5% and 22% for predicting no change", "least_change_taken_as_resolved": "13%"}, "mean bond length": {"bar": "missed, with an error in a change of 2.7% among films, against a bar of 2% and 22% for predicting no change", "least_change_taken_as_resolved": "4%"}, "mean coordination number": {"bar": "missed, with an error in a change of 13% (15% among films), against a bar of 10% and 69% for predicting no change", "least_change_taken_as_resolved": "17%"}}, "failed": {"Tauc gap, between like materials": "an error in a change of 29%, against a bar of 9% and 24% for predicting no change"}}, "remarks": ["Tauc's line is fitted to the cells' mean r²SCAN spectrum of independent electrons, raised by that much, where α is 100,000 to 400,000 cm⁻¹."], "density_g_per_cm3": {"mean": 4.042, "standard_error": 0.032, "cells": 6}, "youngs_modulus_gpa": {"mean": 20.192, "standard_error": 1.651, "cells": 6}, "refractive_index": {"mean": 2.727, "standard_error": 0.055, "cells": 4}, "static_dielectric_constant": {"mean": 9.218, "standard_error": 0.45, "cells": 3}, "tauc_gap_ev": {"mean": 1.569, "standard_error": 0.041, "cells": 4}, "mean_coordination": {"mean": 2.673, "standard_error": 0.007, "cells": 6}, "mean_bond_length_angstrom": {"mean": 2.38, "standard_error": 0.001, "cells": 6}, "formation_energy_ev_per_atom": {"mean": -0.108, "standard_error": 0.003, "cells": 6}, "reuss_lower_bound_on_youngs_modulus_gpa": 17.845, "neighbours": {"As": {"As": {"number": 1.448, "median_distance_angstrom": 2.502}, "Ge": {"number": 0.271, "median_distance_angstrom": 2.472}, "S": {"number": 0.411, "median_distance_angstrom": 2.27}, "Se": {"number": 0.854, "median_distance_angstrom": 2.421}}, "Ge": {"As": {"number": 0.481, "median_distance_angstrom": 2.472}, "Ge": {"number": 0.074, "median_distance_angstrom": 2.486}, "S": {"number": 1.398, "median_distance_angstrom": 2.244}, "Se": {"number": 1.963, "median_distance_angstrom": 2.383}}, "S": {"As": {"number": 0.693, "median_distance_angstrom": 2.27}, "Ge": {"number": 1.325, "median_distance_angstrom": 2.244}}, "Se": {"As": {"number": 0.882, "median_distance_angstrom": 2.421}, "Ge": {"number": 1.14, "median_distance_angstrom": 2.383}}}, "spectrum": {"note": "Near and below the gap it includes the defect states that so fast a quench leaves.", "photon_energy_ev": [0.6, 1.1, 1.6, 2.1, 2.6, 3.1, 3.6, 4.1, 4.6], "epsilon_2": [0.003, 0.739, 0.603, 1.477, 3.788, 5.667, 7.179, 8.314, 8.892]}, "notes_on_the_results": {"remarks": ["Cell 4 gave no response to a field. Its ε∞ was very uneven or far too large, as a level in the gap can make it, and is left out.", "HSE06's highest filled and lowest empty levels at Γ, which may be a defect's, lie 1.71, 1.48, 1.19, 0.79 eV apart in the cells. It puts the six levels on each side of the gap 0.49 eV further apart, on average, than r²SCAN does.", "The cells' own indices are 2.617, 2.734, 2.680, 2.872, and those cells' mean density is 4.042 g/cm³."]}, "run_times": ["melt and quench on a learned NEP in LAMMPS, and an anneal on PET-MAD-S 1.6, 6 runs (100 atoms): 1,008 to 1,292 s each on 4 vCPUs (AMD EPYC).", "r²SCAN+rVV10 relaxation in VASP, 6 runs (100 atoms): 331 to 1,889 s each on 16 vCPUs (AMD EPYC, Intel Xeon).", "r²SCAN response to a field in VASP, 4 runs (100 atoms): 1,175 to 2,021 s each on 16 vCPUs (AMD EPYC, Intel Xeon).", "r²SCAN+rVV10 force constants in VASP, 4 runs (100 atoms): 351 to 1,100 s each on 16 vCPUs (AMD EPYC, Intel Xeon).", "r²SCAN+rVV10 elastic constants in VASP, 6 runs (100 atoms): 642 to 1,239 s each on 16 vCPUs (AMD EPYC, Intel Xeon).", "HSE06 levels in VASP, 4 runs (100 atoms): 134 to 193 s each on 16 vCPUs (AMD EPYC).", "r²SCAN optical spectrum in VASP, 4 runs (100 atoms): 520 to 685 s each on 16 vCPUs (AMD EPYC, Intel Xeon)."]}